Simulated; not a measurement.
{"formula": "ErPO4", "space_group": "I4_1/amd", "property": "the optical frequencies, with the atoms that move in each", "method": {"name": "lattice dynamics at Γ, starting from the crystal as relaxed in PBE+D3", "program": "our DFT code", "run_in": "PBE+D3", "as_run": ["Our DFT code calculated the vibrations at Γ by perturbation theory in PBE+D3, for the relaxed crystal."], "in_general": "The harmonic frequencies at the zone centre of the primitive cell are calculated in the ground state's own method and magnetic order, for a metal or an insulator. They leave out the longitudinal shift, anharmonicity and the rest of the zone, so they can't show that a crystal is stable. Against 15 or more crystals' measurements, r²SCAN's and HSE06's highest frequency was typically 2 or 3% off, more if soft. Our DFT code gives the force constants, or VASP the forces on displaced atoms, from which our own scripts take them. The scripts impose the crystal's symmetry and the acoustic sum rule, and find the modes.", "caveats": ["Our PAW files hold the 4f electrons of Er in the core, as those of a trivalent ion, so its 4f moments and levels are left out unless a method treats that shell by name."]}, "notes": ["Our DFT code calculated the vibrations at Γ by perturbation theory in PBE+D3, for the relaxed crystal."], "structure": {"origin_choice": 2, "cell": {"a": 6.858, "c": 5.997}, "sites": [["Er", "4a", 0, 0.75, 0.125], ["P", "4b", 0, 0.25, 0.375], ["O", "16h", 0, 0.0736, 0.213]], "relaxed_in": "PBE+D3", "starting_structure": "a measured one from the Crystallography Open Database"}, "values": {"lowest_optical_vibration_at_Γ_in_cm⁻¹": 110, "highest_vibration_at_Γ_without_the_longitudinal_shift_in_cm⁻¹": 1034}, "notes_on_the_results": {"notes": ["Optical vibrations at Γ in cm⁻¹, each with the element that has the largest share of its kinetic energy: 110 (100% O), 129 (×2, 78% Er), 137 (95% Er), 180 (×2, 77% O), 196 (×2, 50% O), 226 (100% O), 259 (55% O), 294 (×2, 72% O), 305 (66% O), 309 (100% O), 331 (×2, 96% O), 400 (100% O), 468 (100% O), 492 (×2, 71% O), 541 (100% O), 551 (×2, 79% O), 609 (65% O), 632 (70% O), 957 (100% O), 962 (×2, 59% O), 971 (100% O), 992 (×2, 59% O), 1032 (55% O), 1034 (61% O). In a polar crystal these are the transverse frequencies.", "Each element's frequency in cm⁻¹, if one of its atoms moved in every primitive cell, all in step, with the other atoms held, as a root mean square over sites and directions: Er 150, P 713 and O 579. The root mean square of all the frequencies at Γ, with the three acoustic ones as zero, is 559 cm⁻¹."]}, "run_times": {"this_calculation": ["Our DFT code, PBE+D3 DFPT Γ-point phonons with their ground state (12 atoms, 4×4×4 k-mesh): 63 s on 4 vCPUs (Intel Xeon)."]}}